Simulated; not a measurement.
{"formula": "LaMg2Pd2Sn2", "space_group": "R-3m", "property": "optical response and colour of a metal", "method": {"name": "r²SCAN", "program": "dft", "known_error": "In our tests on 21 metals, its reflectance near 633 nm missed the measured one by 4 percentage points in the median, but by 19 to 28 in copper, TiN and AuAl₂, and in an earlier test by 38 in VN."}, "notes": ["The spectrum is that of independent particles, without local fields or spin–orbit coupling. The free electrons' damping isn't calculated, but taken as 0.1 eV. The transitions between bands are smeared by 0.1 eV, and their lifetimes, which would smooth peaks and dips, are left out.", "A reflectance is a flat surface's at normal incidence, and the colour is that of its mirror reflection in daylight. They and ε are means over polarisations. The film is free-standing and has that mean ε, and the sunlight is AM1.5G. The sphere is far smaller than the wavelength, and a value for a range is a mean over photon energy. The dip is the lowest clear local minimum from 390 to 750 nm, and its place is only rough.", "r²SCAN misplaces the f levels of La, so the transitions from or to them are unreliable.", "The lowest plasmon is taken as the first energy at which ε₁ rises through zero with an ε₂ under 2, or under 5 if that zero is sharp. The strongest peak of energy loss can lie far higher. Over 8 eV ε₁ often grazes zero, so the plasmon can be many eV wide, and another zero could have counted. Its energy hasn't been tested against measurement."], "structure": {"cell": {"a": 4.558, "c": 25.698}, "sites": [["La", "3a", 0, 0, 0], ["Mg", "6c", 0, 0, 0.1383], ["Pd", "6c", 0, 0, 0.4386], ["Sn", "6c", 0, 0, 0.2551]], "relaxed_in": "r²SCAN", "starting_structure": "a calculated one from the Alexandria database"}, "values": {"unscreened_plasma_energy_of_free_electrons_eV": 4.42, "least_unscreened_plasma_energy_over_polarisations_eV": 3.77, "polarisation_of_plasmon_and_onset": "across c", "lowest_plasmon_eV": 13.07, "interband_onset_eV": null, "reflectance_percent": {"450 nm": 40, "550 nm": 41, "633 nm": 37, "650 nm": 36}, "permittivity_at_633_nm": {"ε1": 2.5, "ε2": 9.6}, "dip_in_reflectance": {"wavelength_nm": 650, "reflectance_percent": 36}, "interband_ε2": {"0.5 eV": 50, "0.75 eV": 43, "1 eV": 22, "1.25 eV": 13, "1.5 eV": 9.0, "2 eV": 9.8, "3 eV": 9.9, "5 eV": 7.6}, "colour_CIELAB": {"L*": 70, "a*": -3, "b*": 0, "C*": 3}, "sunlight_absorbed_by_an_opaque_piece_percent": 46, "daylight_through_a_10_nm_film_percent": 38, "width_of_hyperbolic_range_eV": 0.0, "absorption_of_a_small_sphere_in_water_um2_per_um3": {"400 to 700 nm": 19, "700 to 1350 nm": 11}, "mean_interband_ε2_from_800_to_2500_nm": 26}, "ground_state": {"method": "r²SCAN", "program": "dft", "energy_above_hull_meV_per_atom": 39, "magnetic_order": "none"}, "notes_on_the_results": {"notes": ["The free electrons' plasma energy is 4.42 eV (4.7 across c and 3.8 along c). The plasmon is given for light polarised across c, where the crystal conducts best. That polarisation's ε₁ first rises through zero at 1.79 eV, but with an ε₂ of 9.5 that is too damped to count as a plasmon. The lowest zero that is sharp, or has little loss, is the plasmon at 13.07 eV.", "Up to 8 eV, the mean ε₂ of the transitions between bands has a local peak of 12 at 3.7 eV. For light polarised across c, the ε₂ of the transitions between bands is already over 1 at 0.3 eV, the lowest energy that is looked at, so no onset is given. A clear window, in which it stays under 1 just above the plasmon, is looked for only where the plasmon lies under 5 eV.", "At 633 nm, by axis, ε is 2.1 + 11i across c and 3.4 + 6.7i along c. Depending on the polarisation, it reflects 41% across c and 29% along c, a contrast of 11 points by the unrounded values.", "Between 0.5 and 5 eV, a small sphere of it in water absorbs with its most prominent peak at 1.71 eV, where its cross-section for each volume is 21 μm² per μm³ and ε is −1.9 + 6.9i for the polarisation that absorbs most. By 5 eV that cross-section has risen further, to 71. The sphere's plasmon needs ε₁ near −3.5 and a small ε₂.", "From 3.73 eV to 4.04 eV, ε₁ is negative for one polarisation and positive for another. But to count as hyperbolic it has to be larger in size than ε₂ in both, and no such range is 0.05 eV wide. Within that stretch it comes nearest at 3.81 eV, where ε is −0.90 + 11i across c and 1.0 + 13i along c."]}, "run_times": {"this_property": ["r²SCAN single point with independent-particle optics (7 atoms, 400 k-points, 115 bands, k·p interpolation between the k-points): 61 s on 4 vCPUs (AMD EPYC)."]}}